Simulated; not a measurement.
{"formula": "SrY3In2", "space_group": "Pmc2_1", "property": "relaxed structure and formation energy", "method": {"name": "r²SCAN", "program": "dft", "known_error": "On alloys and other crystals with few anions or none in our tests, it missed measured formation enthalpies by 0.05 eV per atom and volumes by 1.5% on average. Its competing phases and elements may have used any of our builds. Put on one zero, their energies agreed within 0.13 meV per atom in nine of ten, but about one magnetic run in fifty ended in another state."}, "notes": ["A learned potential took the relaxation's first steps, and DFT finished it. No distortion of lower symmetry was looked for, except any that an order of spins or orbitals brings, so the crystal may be unstable against one.", "The hull is built from a list of measured and predicted phases of these elements, in the same method. Most of those were relaxed by a learned potential and then loosely by DFT, which in a few left the potential's cell as it was.", "In our tests the cohesive energies of 22 transition metals missed by 0.4 eV per atom on average, and a compound carries its elements' errors in proportion.", "The states at the Fermi level are averaged over about 0.1 eV.", "A label such as Y1 counts that element's sites, in the structure's order.", "The formation energy is relative to fcc Sr (ferromagnetic in r²SCAN, unlike the real metal; the moments lower that metal by about 8 meV per Sr atom), hcp Y (ferromagnetic in r²SCAN, unlike the real metal; the moments lower that metal by about 40 meV per Y atom) and tetragonal In.", "Our list of phases has no other structure of this formula, so none was compared.", "r²SCAN can give a metal moments that are too large, or that the real one lacks, and can choose the wrong order."], "structure": {"cell": {"a": 5.433, "b": 9.514, "c": 6.994}, "sites": [["Sr", "2a", 0, 0.0163, 0], ["Y", "2a", 0, 0.3357, 0.276], ["Y", "2b", 0.5, 0.1755, 0.7303], ["Y", "2b", 0.5, 0.487, 0.0084], ["In", "2a", 0, 0.3404, 0.7559], ["In", "2b", 0.5, 0.1706, 0.2512]], "relaxed_in": "r²SCAN", "before_relaxation": {"source": "a calculated one from the Alexandria database", "space_group": "Pmc2_1", "cell": {"a": 5.442, "b": 9.553, "c": 7.003}, "sites": [["Sr", "2a", 0, 0.0227, 0], ["Y", "2a", 0, 0.3361, 0.2908], ["Y", "2b", 0.5, 0.177, 0.7227], ["Y", "2b", 0.5, 0.4794, 0.0142], ["In", "2a", 0, 0.3424, 0.7632], ["In", "2b", 0.5, 0.17, 0.2497]]}}, "values": {"formation_energy_eV_per_atom": -0.437, "energy_above_hull_meV_per_atom": 56, "cohesive_energy_eV_per_atom": 3.6, "band_gap_eV": 0.0, "states_at_fermi_level_per_eV_per_atom": 0.52, "unenhanced_sommerfeld_coefficient_mJ_per_K2_per_mol_of_atoms": 1.23, "density_g_per_cm3": 5.36, "volume_Å3_per_atom": 30.13, "magnetic_order": "antiferromagnetic", "kind_of_order_is_decided_in_this_method": true, "net_moment_μB_per_formula_unit": 0.0, "dimensions_of_bonding": 3, "is_polar": true, "nearest_neighbours_Å": {"Y–In": 3.09, "Sr–Sr": 3.51}, "neighbours": {"Sr": "2 Sr at 3.51 Å, 6 In at 3.52 to 3.84 Å and 6 Y at 3.60 to 3.70 Å", "Y1": "5 In at 3.09 to 3.64 Å, 4 Y (2 at 3.59 and 2 at 3.60 Å) and 2 Sr at 3.60 and 3.70 Å", "Y2": "5 In at 3.14 to 3.64 Å, 2 Y at 3.54 and 3.57 Å and 4 Sr (2 at 3.64 and 2 at 3.65 Å)", "Y3": "6 In at 3.46 to 3.72 Å and 8 Y at 3.51 to 3.60 Å", "In1": "9 Y at 3.09 to 3.64 Å and 2 Sr at 3.52 and 3.84 Å", "In2": "7 Y at 3.14 to 3.72 Å and 4 Sr (2 at 3.55 and 2 at 3.68 Å)"}, "lowest_mixture_of_other_formulas": [{"formula": "Y3In2", "space_group": "I4/mcm", "share_of_atoms": 0.833, "formation_energy_eV_per_atom": -0.592, "structure_is_by_analogy": true}, {"formula": "Sr", "share_of_atoms": 0.167}], "energy_above_that_mixture_meV_per_atom": 56}, "run_times": {"relaxation_and_ground_state": ["The learned potential PET-MAD, first guess at the structure, which DFT may not use (12 atoms): 12 s on 4 vCPUs (AMD EPYC).", "r²SCAN single point, 5 runs (12 atoms): from 17 s (90 k-points, light settings) to 52 s (96 k-points, spin-polarised, light settings) on 4 vCPUs (AMD EPYC), summing to 3.3 min.", "r²SCAN single point, 13 runs (spin-polarised): from 17 s (12 atoms, 126 k-points, light settings) to 74 s (24 atoms, 140 k-points) on 16 vCPUs (AMD EPYC), summing to 11 min.", "r²SCAN relaxation (12 atoms, 120 k-points, spin-polarised, 6 steps): 49 s on 16 vCPUs (AMD EPYC).", "r²SCAN single point, 2 runs (spin-polarised, light settings): 53 s (12 atoms, 90 k-points) and 1.9 min (24 atoms, 48 k-points) on 16 vCPUs (AMD EPYC).", "r²SCAN single point with band energies (24 atoms, 140 k-points, bands at 84 k-points, spin-polarised): 2.5 min on 16 vCPUs (AMD EPYC).", "Together these used 4.7 vCPU-hours."]}}